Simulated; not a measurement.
{"property": "adsorption energy", "adsorbate": "SiH2I2", "adsorbate_name": "diiodosilane", "adsorbate_formula": "H2I2Si", "surface": "Ir(111), with a quarter layer of O in fcc hollows (2×2)", "series": ["Adsorption of the disubstituted silanes, SiH2X2, on Ir(111), with a quarter layer of O in fcc hollows (2×2), changing the group X", "Adsorption of SiH2I2 on metals with adsorbed O, changing the metal, with its usual cover of O"], "definition": "The energy of the slab with one adsorbate, less those of the relaxed clean slab and the free adsorbate, so that a negative one means binding. It has no zero-point, thermal or spin–orbit term.", "method": "Plane-wave PAW DFT, with a dipole correction and Gaussian smearing of 0.2 eV, extrapolated to none. r²SCAN+rVV10 relaxed the slabs at a cutoff of 570 eV with a shifted 2×2 mesh, and their energies are single points with a shifted 3×3 mesh. rev-vdW-DF2 and vdW-DF2 each relaxed the lowest structure and its references again, with no search of its own (so a looser form may be lower in it) and with the slab scaled to its own lattice, at 510 eV (570 for vdW-DF2). The free adsorbate is in a box, at Γ with 0.01 eV of smearing. The DFT code's cutoffs are the middle of a smooth edge, and its single points have its search for lower electronic states. The slab's runs have no spin.", "slab": "The slab was cut from the bulk crystal, with 4 atomic layers. The lowest 2 are held at the bulk's places. Its cell has 64 Ir and 4 O, and one adsorbate on one side, which is 0.98 per nm².", "search": "The learned potential PET-MAD with D3 and another learned potential proposed poses from 208 starts and 48 further moves. DFT took a few steps in 10 trials, and went on to relax 5. The search was for the whole molecule, and didn't look for its reactions, whose products may lie much lower. Starts were put in contact, so a barrier may lie between the gas and a structure here.", "known_errors": "This sort of face wasn't checked against measurements. On others r²SCAN+rVV10 mostly bound small adsorbates too strongly, with mean errors of 23% for atoms, radicals and CO on bare metals, 31% for other molecules there and 41% on bare conducting compounds. Against the RPA on its own structures, on Cu, Ru, Mo and TiN, r²SCAN+rVV10 bound molecules more strongly by 0.42 eV on average (44%, in 38 cases), and atoms and radicals by 0.45 eV (12%, in 17). rev-vdW-DF2 did so by 21% and 13%. In 70 random cases, two searches that were at least as thorough as this one differed by over 0.05 eV in five (by up to 1.2 eV, or about 50%), and in a sixth only one of them found a minimum with the molecule whole. So a lower structure is missed in a few per cent or more. In 25 cases, 1.3 to 2 times the area moved the energy by 0.02 eV on average (1%), and 0.19 at most. On ten metallic faces two more held layers moved CO's and O's energies by 0.06 eV on average (2%), and by 0.13 at most. ", "adsorption_energy_eV": {"r²SCAN+rVV10": -1.39, "rev-vdW-DF2": -1.21, "vdW-DF2": null}, "why_null": {"vdW-DF2": "It didn't keep this form in that functional. It is split into H2ISi (bonded to the surface's Ir and O) and I (bonded to the surface's Ir). Within the adsorbate 1 I–Si bond opened. Within the slab 2 Ir–O bonds opened."}, "agreement": "The 2 functionals agree on the sign. They span 0.18 eV, or 13% of r²SCAN+rVV10's value.", "lower_product_from_another_start": {"about": "So in r²SCAN+rVV10 the whole adsorbate is at best metastable. The barrier to this wasn't calculated and may be high, and other products may lie lower.", "binding": "It is split into HISi (bonded to the surface's Ir and O), OH (with O from the slab, with no bond to the surface) and I (bonded to the surface's Ir). Within the adsorbate 1 Si–H and 1 I–Si bonds opened. Within the slab 3 Ir–O bonds opened.", "energy_from_the_same_zero_eV": {"r²SCAN+rVV10": -4.51, "rev-vdW-DF2": -4.13, "vdW-DF2": -2.99}}, "log10_of_the_desorption_rate_per_s": {"about": "Only an estimate, which takes the binding energy for the barrier. Its prefactor of 1e16 per second is assumed, and could be off by two or three powers of ten. Each 0.1 eV of error in the energy is about another, and r²SCAN+rVV10 mostly binds too strongly, so the true rate is probably higher, and may lie outside the range. A reaction may come first.", "150 °C": {"r²SCAN+rVV10": -1, "range_over_the_functionals": [-1, 2]}, "300 °C": {"r²SCAN+rVV10": 4, "range_over_the_functionals": [4, 5]}}, "in_r²SCAN+rVV10": {"geometry": {"about": "A bond here is a distance within 0.4 Å of the sum of two covalent radii, or 0.3 Å with H.", "binding": "1 of its I is bonded to 1 Ir of the surface; its Si is bonded to 1 O of the surface.", "bonds_to_the_surface": {"adsorbate I (which had bonds to 1 Si) to surface Ir": {"ang": [2.65], "bond_index_ICOBI": [0.45]}, "adsorbate Si (which had bonds to 2 H and 2 I) to surface O (which had bonds to 3 Ir)": {"ang": [1.81], "bond_index_ICOBI": [0.49]}}, "height_of_its_lowest_I_over_the_outermost_O_ang": 1.4, "its_most_changed_bonds_free_and_adsorbed_ang": {"I–Si": [[2.435, 2.669], [2.435, 2.593]], "Si–H": [[1.475, 1.479], [1.475, 1.478]]}, "largest_move_in_the_slab_but_for_H_ang": {"O": 0.16}, "shortest_distance_to_its_periodic_images_ang": 7.36}, "parts_of_the_energy_eV": {"straining_the_slab": 0.32, "straining_the_adsorbate": 1.41, "joining_the_two_in_those_shapes": -3.12}, "rVV10's_term_within_the_whole_eV": -0.55, "bader_charges_e": {"net_on_the_adsorbate's_atoms": 0.6, "at_its_closest_bonds_before_and_after": {"adsorbate I (which had bonds to 1 Si)": [-0.59, -0.14], "surface Ir": [-0.06, -0.07], "adsorbate Si (which had bonds to 2 H and 2 I)": [2.51, 2.56], "surface O (which had bonds to 3 Ir)": [-0.83, -1.21]}}, "dipole_of_the_free_adsorbate_debye": 0.78, "work_function_clean_and_covered_eV": [5.76, 6.08], "d_band_centre_of_the_clean_site_from_the_fermi_level_eV": {"Ir": -2.27}, "vibrations": {"about": "Harmonic and unscaled. The slab is fixed but for atoms bonded to the adsorbate (unless 6.5 or more times as heavy as their partner), so some modes are partly the slab's. The zero-point change is with all of it fixed. The adsorbed list has only modes with over 12% of their kinetic energy on the adsorbate, so it may lack the Si–O stretching against the surface, in which mostly the slab's lighter atom moves. Modes against the surface are rough, and those under 100 cm⁻¹ aren't listed.", "free_per_cm": [2261, 2242, 929, 792, 664, 497, 395, 326], "adsorbed_per_cm": [2239, 2196, 936, 902, 759, 503, 450, 321, 314, 190, 169, 112, 105], "change_of_zero_point_energy_on_adsorption_eV": 0.02}, "other_relaxed_structures": [{"binding": "1 of its I is bonded to 1 Ir of the surface.", "closest_bonds": ["adsorbate I (which had bonds to 1 Si) to surface Ir, 2.71 Å"], "energy_from_the_same_zero_eV": -1.32}], "structure": {"about": "In Å, from the slab's nearest atom, with z along the outward normal.", "cell_ang": [[10.844, 0.0, 0.0], [-5.422, 9.391, 0.0], [0.0, 0.0, 29.0]], "adsorbate": ["Si -0.03 0.17 1.80", "H -1.33 -0.52 1.88", "H 1.27 -0.53 1.92", "I -0.06 0.97 4.27", "I -0.01 2.79 1.31"], "nearest_atoms_of_the_slab": ["O 0.00 0.00 0.00", "Ir 0.00 3.06 -1.33", "Ir -1.42 0.74 -1.40", "Ir 1.42 0.74 -1.39", "O -2.71 4.64 -0.13", "O 2.71 4.64 -0.12", "Ir 0.00 -1.68 -1.38", "Ir -2.70 -1.62 -1.41", "Ir 2.70 -1.62 -1.41", "Ir -2.73 3.01 -1.35", "Ir 2.73 3.02 -1.35"]}}, "as_the_other_functionals_relaxed_it": {"rev-vdW-DF2": {"lattice_longer_by_percent": 0.6, "bond_from_its_I_to_Ir_ang": 2.67}}, "orbital_levels_from_the_vacuum_eV": {"about": "An empty level within 1.2 eV of the vacuum is left out.", "r²SCAN+rVV10": {"free_adsorbate": {"highest_filled": -6.93, "lowest_empty": -2.03}}}, "runs_below": "They are those on the slab with its adsorbate, and any that ran out of memory. The references' had like inputs, and are left out with their warnings. The first steps were stopped after six on purpose, which the DFT code can call a failure.", "run_times": ["relaxations with a learned potential, and not DFT (73 atoms): 7 s on one shared H100.", "search for poses with the learned potential PET-MAD-S 1.6.0 and D3 (73 atoms): 758 s on 16 vCPUs (Intel Xeon).", "r²SCAN+rVV10 first steps from several poses in the DFT code, 3 runs (73 atoms): 748 to 827 s each on 8 vCPUs (AMD EPYC, Intel Xeon).", "r²SCAN+rVV10 relaxation, 4 runs (73 atoms): 102 to 1,278 s each on 8 vCPUs (AMD EPYC, Intel Xeon).", "r²SCAN+rVV10 forces at displaced structures, for vibrations, in the DFT code (73 atoms): 7,616 s on 8 vCPUs (Intel Xeon).", "r²SCAN+rVV10 single point, 3 runs (73 atoms): 425 to 1,546 s each on 8 vCPUs (AMD EPYC, Intel Xeon).", "rev-vdW-DF2 relaxation, 2 runs (73 atoms): 164 to 432 s each on 8 vCPUs (Intel Xeon).", "rev-vdW-DF2 single point, 2 runs (73 atoms): 84 to 224 s each on 8 vCPUs (AMD EPYC, Intel Xeon).", "vdW-DF2 relaxation, 2 runs (73 atoms): 462 to 923 s each on 8 vCPUs (AMD EPYC).", "vdW-DF2 single point, 2 runs (73 atoms): 122 to 194 s each on 16 vCPUs (Intel Xeon)."]}